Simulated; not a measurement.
{"material": "amorphous Fe₆₆Co₂₂B₁₂", "nominal_atomic_percent": {"B": 12.0, "Co": 22.0, "Fe": 66.0}, "how_its_cells_were_made": "The learned potential PET-OMat-S 1.0 cooled 4 melts of about 100 atoms (starting temperature 2700 to 2900 K) at 74 to 80 K/ps, with its pressure corrected to DFT's, to 45% of their starting temperature, and then to 300 K in a few ps. VASP, in r²SCAN at one k-point, with collinear spin from a ferromagnetic start, then relaxed each glass's atoms and volume at 0 K. So fast a quench leaves more disorder than a real glass has, and the composition may really crystallise or unmix.", "cell": "Number 3 of 4. One cell's values scatter about the glass's.", "atoms_in_the_cell": {"B": 12, "Co": 22, "Fe": 66}, "structure": {"method": "A learned potential's quench, relaxed in r²SCAN by VASP.", "cubic_cell_side_angstrom": 10.32, "positions_angstrom": {"B": [[0.92, 9.76, 10.22], [7.44, 10.1, 0.24], [0.41, 0.99, 4.87], [6.79, 8.13, 6.11], [0.03, 4.99, 4.19], [2.57, 2.41, 8.01], [6.47, 2.95, 9.74], [6.66, 4.5, 3.54], [3.29, 6.43, 4.46], [9.72, 3.64, 3.27], [4.05, 9.63, 5.88], [3.68, 3.2, 4.08]], "Co": [[8.97, 1.22, 7.89], [1.99, 3.71, 0.8], [9.75, 7.51, 2.38], [2.77, 10.18, 0.94], [7.87, 2.84, 3.18], [0.45, 9.45, 1.7], [5.37, 3.03, 2.86], [6.1, 8.84, 9.77], [9.7, 3.35, 1.26], [2.24, 2.13, 5.16], [5.73, 1.19, 6.37], [0.92, 7.81, 6.32], [1.57, 3.93, 7.11], [9.78, 1.36, 3.1], [3.53, 0.87, 7.15], [0.56, 7.18, 0.23], [4.38, 8.1, 0.87], [5.59, 5.56, 2.13], [7.46, 10.11, 6.33], [2.99, 4.31, 8.94], [1.73, 0.37, 8.7], [2.96, 8.52, 4.51]], "Fe": [[8.8, 7.87, 6.5], [8.87, 5.88, 0.65], [9.38, 6.71, 8.59], [6.16, 3.08, 5.12], [4.57, 3.53, 0.68], [2.41, 8.34, 9.86], [0.25, 9.04, 4.15], [2.14, 4.57, 4.75], [6.29, 9.32, 1.86], [3.3, 4.76, 2.58], [1.85, 0.33, 3.31], [0.41, 4.83, 9.66], [1.89, 10.1, 5.84], [3.05, 5.97, 0.4], [7.54, 1.66, 1.2], [9.4, 0.44, 10.09], [8.12, 9.22, 8.44], [1.27, 6.71, 4.2], [7.71, 4.87, 9.06], [4.24, 1.11, 4.6], [3.38, 1.94, 2.24], [2.18, 7.86, 2.19], [8.35, 4.29, 5.03], [0.75, 5.43, 2.04], [3.93, 3.33, 6.35], [1.67, 6.51, 8.39], [2.94, 8.59, 7.42], [4.13, 10.0, 9.22], [5.28, 0.96, 0.71], [5.67, 9.2, 4.65], [5.62, 5.15, 6.84], [4.71, 7.39, 3.17], [0.74, 1.63, 6.92], [3.06, 5.84, 6.57], [8.48, 5.23, 2.83], [4.71, 7.4, 5.91], [6.38, 6.6, 0.19], [4.82, 2.41, 8.54], [4.28, 7.01, 8.62], [4.73, 5.02, 4.54], [0.08, 3.12, 5.16], [0.18, 5.58, 6.28], [8.58, 9.89, 2.14], [9.43, 3.6, 7.39], [0.29, 8.84, 8.42], [7.36, 7.31, 2.47], [6.71, 7.15, 8.07], [0.98, 1.44, 1.11], [0.74, 2.54, 9.22], [8.03, 5.65, 6.8], [8.49, 1.7, 5.48], [6.66, 0.83, 3.64], [5.33, 4.8, 9.18], [6.73, 0.91, 8.88], [8.58, 8.27, 0.25], [1.38, 3.03, 3.02], [9.79, 9.98, 6.26], [5.48, 9.24, 7.4], [6.98, 3.1, 7.49], [9.2, 6.77, 4.52], [6.77, 6.43, 4.71], [8.59, 2.78, 9.62], [7.07, 4.08, 1.1], [4.14, 9.82, 2.75], [3.06, 1.91, 10.01], [8.05, 9.0, 4.31]]}}, "density": {"method": "The volume that VASP's r²SCAN gave after the learned potential's quench.", "known_error": "Against 31 measured amorphous metals it was 3% high on average, and its root-mean-square error in a change was 9%.", "g_per_cm3": 7.72}}